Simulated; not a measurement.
{"formula": "Ce2RhSi3", "space_group": "P6/mmm", "property": "a calculation that gave no result", "of": {"calculation": "relaxation and ground state"}, "method": {"name": "r²SCAN", "program": "dft"}, "structure": {"cell": {"a": 8.214, "c": 4.21}, "sites": [["Ce", "1a", 0, 0, 0], ["Ce", "3f", 0.5, 0, 0], ["Rh", "2d", "1/3", "2/3", 0.5], ["Si", "6m", 0.1661, 0.3322, 0.5]], "relaxed_in": null, "starting_structure": "a calculated one from the Materials Project"}, "notes_on_the_results": {"notes": ["The electrons settled in another state when the bands were calculated."]}, "run_times": {"relaxation_and_ground_state": ["r²SCAN single point, 4 runs (12 atoms): from 50 s (250 k-points, light settings) to 1.9 min (250 k-points, spin-polarised, light settings) on 4 vCPUs (AMD EPYC), summing to 5.9 min.", "r²SCAN single point, 11 runs (spin-polarised): from 39 s to 6.0 min (both of those: 24 atoms, 5×5×5 k-mesh, light settings) on 16 vCPUs (AMD EPYC), summing to 26 min.", "r²SCAN relaxation, 2 runs (spin-polarised): 1.8 min (12 atoms, 225 k-points, 6 steps) and 3.8 min (24 atoms, 6×6×6 k-mesh, 7 steps) on 16 vCPUs (AMD EPYC).", "r²SCAN relaxation (24 atoms, 6×6×6 k-mesh, spin-polarised, 3 steps): 6.0 min on 32 vCPUs (AMD EPYC).", "r²SCAN single point with band energies, 5 runs (24 atoms, 6×6×6 k-mesh, bands at 58 k-points, spin-polarised): 92 s to 6.2 min each on 16 vCPUs (AMD EPYC), summing to 14 min.", "Together these used 16 vCPU-hours."]}}